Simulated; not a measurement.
{"formula": "CdAl2B28", "space_group": "P1", "property": "spin–orbit splittings at the band edges", "method": {"name": "r²SCAN with spin–orbit coupling", "program": "dft", "known_error": "In our tests on 11 semiconductors with no atom heavier than tellurium, r²SCAN's split-off energies were typically 5% under the measured ones (in Carrier and Wei, arXiv:cond-mat/0403409), while its gaps are usually too narrow, and its spin splittings have had only one test against measurement (Sakano et al., arXiv:1205.3005)."}, "notes": ["The bands, and so the gap, were made self-consistent with spin–orbit coupling, with no atom moved.", "But for a few atoms, the crystal's cell is nearly 2 copies of a smaller one. The smaller cell's bands and phonon branches are folded into this one's zone, so a gap may be direct, or a state or mode lie at Γ, only by that folding.", "Coordinates of k are in the reciprocal axes of the conventional cell."], "structure": {"cell": {"a": 7.191, "b": 7.194, "c": 10.969, "alpha": 102.58, "beta": 101.27, "gamma": 111.39}, "sites": [["Cd", "1a", 0.0003, -0.0018, -0.0022], ["Cd", "1a", 0.1972, 0.4737, 0.2733], ["Al", "1a", 0.5546, 0.1791, 0.6173], ["Al", "1a", 0.5804, 0.4687, 0.8862], ["Al", "1a", 0.6136, 0.7639, 0.1507], ["Al", "1a", 0.9358, 0.5231, 0.5787], ["B", "1a", 0.1918, 0.0953, 0.2741], ["B", "1a", 0.1915, 0.2524, 0.4332], ["B", "1a", 0.1929, 0.5961, 0.774], ["B", "1a", 0.1945, 0.7539, 0.9315], ["B", "1a", 0.2122, 0.1089, 0.5481], ["B", "1a", 0.2147, 0.3574, 0.7979], ["B", "1a", 0.2169, 0.6091, 0.0483], ["B", "1a", 0.2214, 0.8632, 0.2993], ["B", "1a", 0.2301, 0.3684, 0.9654], ["B", "1a", 0.2349, 0.8722, 0.4669], ["B", "1a", 0.3511, 0.1117, 0.4235], ["B", "1a", 0.3476, 0.6083, 0.9269], ["B", "1a", 0.3614, 0.2745, 0.7083], ["B", "1a", 0.3624, 0.6746, 0.6779], ["B", "1a", 0.3653, 0.5193, 0.5247], ["B", "1a", 0.3635, 0.7767, 0.2095], ["B", "1a", 0.3671, 0.0175, 0.0238], ["B", "1a", 0.3682, 0.1774, 0.1827], ["B", "1a", 0.399, 0.2844, 0.0499], ["B", "1a", 0.4028, 0.7885, 0.5505], ["B", "1a", 0.5021, 0.0147, 0.1796], ["B", "1a", 0.5051, 0.5139, 0.6772], ["B", "1a", 0.5544, 0.1866, 0.9677], ["B", "1a", 0.5579, 0.4389, 0.2189], ["B", "1a", 0.5644, 0.6764, 0.3109], ["B", "1a", 0.5578, 0.9371, 0.7199], ["B", "1a", 0.5618, 0.6937, 0.4697], ["B", "1a", 0.5624, 0.1738, 0.8078], ["B", "1a", 0.6179, 0.7814, 0.9593], ["B", "1a", 0.6216, 0.5228, 0.5495], ["B", "1a", 0.6267, 0.2852, 0.4592], ["B", "1a", 0.6229, 0.7679, 0.7983], ["B", "1a", 0.624, 0.0206, 0.0496], ["B", "1a", 0.6271, 0.2687, 0.2996], ["B", "1a", 0.6783, 0.4419, 0.0918], ["B", "1a", 0.6843, 0.9468, 0.5901], ["B", "1a", 0.7817, 0.1711, 0.2187], ["B", "1a", 0.7858, 0.6779, 0.7182], ["B", "1a", 0.8204, 0.1876, 0.5568], ["B", "1a", 0.8168, 0.4393, 0.2443], ["B", "1a", 0.8156, 0.2797, 0.0852], ["B", "1a", 0.8192, 0.7855, 0.5884], ["B", "1a", 0.821, 0.6818, 0.0599], ["B", "1a", 0.8178, 0.9422, 0.7446], ["B", "1a", 0.8327, 0.8489, 0.3457], ["B", "1a", 0.8329, 0.3508, 0.8401], ["B", "1a", 0.9499, 0.0877, 0.3033], ["B", "1a", 0.9559, 0.5927, 0.8023], ["B", "1a", 0.9634, 0.0981, 0.4696], ["B", "1a", 0.9674, 0.3479, 0.7213], ["B", "1a", 0.9681, 0.5976, 0.969], ["B", "1a", 0.9702, 0.8499, 0.2232], ["B", "1a", 0.9895, 0.2055, 0.8357], ["B", "1a", 0.9921, 0.7063, 0.3371], ["B", "1a", 0.9891, 0.3634, 0.9924], ["B", "1a", 0.9948, 0.8595, 0.4946]], "relaxed_in": "r²SCAN", "starting_structure": "a guess, made by putting other elements into another crystal's structure, and relaxing or resizing it with learned potentials"}, "values": {"r²SCAN_gap_without_the_coupling_eV": 0.89, "r²SCAN_gap_with_the_coupling_eV": 0.89, "valence_top_at": "near k = (−0.46, 0.38, 0.29)", "conduction_bottom_at": "near k = (0.03, −0.33, 0.65)", "valence_spin_splitting_meV": 2, "conduction_spin_splitting_meV": 2}, "ground_state": {"method": "r²SCAN", "program": "dft", "energy_above_hull_meV_per_atom": 0, "magnetic_order": "none"}, "notes_on_the_results": {"notes": ["Without the coupling, neither edge is a threefold level that lies clear of the other bands, so no split-off energy is given.", "Spins at the valence edge: the band's two branches lie 1.7 meV apart. The edge lies 0.188 Å⁻¹ from the zone-boundary point k = (0.5, −0.5, 0), where time reversal makes them meet, and 94 meV higher than the band there. That is more than the splitting, so the edge has been moved by something else, and no linear coefficient describes it.", "Spins at the conduction edge: the band's two branches lie 2.1 meV apart. The edge is a valley away from the k-points at which time reversal makes them meet, so it has no linear coefficient.", "The remaining notes are on the crystal's structure and ground state.", "At its size, the gap in r²SCAN is typically 20 to 40% too narrow, by our tests, and can be under half the real one."]}, "run_times": {"this_property": ["r²SCAN+SOC single point with band energies (62 atoms, 48 k-points, with a search for the band edges over many further k-points): 6.0 min on 16 vCPUs (Intel Xeon)."]}}